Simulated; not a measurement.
{"formula": "CaHfSb2", "space_group": "R3m", "property": "orbital make-up of the electronic states", "method": {"name": "r²SCAN+rVV10, with Löwdin's projections of the states", "program": "our DFT code", "known_error": "In our tests on 61 crystals, our DFT code and VASP agreed within 0.05 eV on a centre and 1 point on a share nine times in ten, but another choice of orbitals often changes a share by 10 to 60% of itself, and typically moves a centre by 0.1 eV, or by 0.3 for an early metal's d and 0.7 for a metal's p."}, "notes": ["Our DFT code projects the states on free atoms' orbitals, made orthogonal by Löwdin's method, and our own script averages over energy, so counts and shares are approximate.", "A shell's centre is the mean energy of the middle 80% of its filled states, over all its element's atoms, and its marks are the means around their 10% and 90% points. Its count includes its share of the bonds, so a formally empty shell has one too.", "Energies are from the Fermi level, and states are counted down to −17 eV. A shell may have gaps between its marks, so its centre is a mean and needn't be a level. Weight in a distant band can pull a mark far out, and the centre too.", "Densities of states are of both spins, and are converged to about 5%, except beside narrow peaks and in dips. Those at the Fermi level are averaged over about 0.1 eV, so beside a steep edge they take in its tail.", "The rest of the states lies in shells that aren't named, such as most elements' outer s, or in no orbital, as between the atoms. Most metals' empty p shells aren't projected on, so their neighbours' counts and shares take in part of that weight.", "The empty d shell of Ca is projected on for the shares, and not for the counts.", "The d shell of Ca is wide enough to take in part of the neighbours' states, so its weight at the Fermi level can be too high.", "These states are calculated without spin–orbit coupling, which would split Hf 5d and Sb 5p."], "structure": {"cell": {"a": 4.177, "c": 22.249}, "sites": [["Ca", "3a", 0, 0, 0], ["Hf", "3a", 0, 0, 0.1698], ["Sb", "3a", 0, 0, 0.5755], ["Sb", "3a", 0, 0, 0.7613]], "relaxed_in": "r²SCAN+rVV10", "starting_structure": "a calculated one from the Alexandria database"}, "values": {"filled_shells": {"Hf 5d": {"electrons_per_atom": 2.9, "centre_eV": null, "lower_mark_eV": null, "upper_mark_eV": -1.1}, "Sb 5s": {"electrons_per_atom": 1.6, "centre_eV": -9.46, "lower_mark_eV": -10.3, "upper_mark_eV": -7.2}, "Sb 5p": {"electrons_per_atom": 4.1, "centre_eV": -2.63, "lower_mark_eV": -4.3, "upper_mark_eV": -1.1}}, "states_at_the_fermi_level_per_eV_per_atom": 0.23, "mean_states_per_eV_per_atom_in_ranges_from_the_fermi_level": {"−1.5 to 0 eV": 0.36, "−0.3 to 0 eV": 0.2, "0 to 0.3 eV": 0.25, "0 to 1.5 eV": 0.52}, "shares_at_the_fermi_level_percent": {"Hf 5d": 42, "Sb 5p": 35, "Ca 3d": 17, "Sb 5s": 1, "the rest": 5}, "states_at_the_fermi_level_per_eV_per_atom_of_its_element": {"Ca 3d": 0.15, "Hf 5d": 0.39, "Sb 5s": 0.002, "Sb 5p": 0.16}}, "ground_state": {"method": "r²SCAN+rVV10", "program": "our DFT code", "energy_above_hull_meV_per_atom": 60, "magnetic_order": "none"}, "notes_on_the_results": {"notes": ["Part of Hf 5d lies far down, among the s bands, which pull its lower mark down to −7.6 eV, and can pull its centre too, which comes out at −2.83 eV, so neither is given as a value.", "Within 1.5 eV of the Fermi level the density of states, per eV and atom and averaged over about 0.1 eV, is highest (0.91) at the upper end of that range. Within 1.5 eV of the Fermi level it is lowest (0.17) at −0.35 eV.", "The remaining notes are on the crystal's structure and ground state.", "The crystal lies 60 meV per atom above another structure of this formula, one from Alexandria in space group R-3m."]}, "run_times": {"this_property": ["Our DFT code, r²SCAN+rVV10 single point with density of states, 2 runs (4 atoms, 10×10×10 k-mesh, 18×18×18 k-mesh for the density of states): 44 to 54 s each on 16 vCPUs (Intel Xeon).", "Of these, the runs added for the analysis of the shells (methods run: r²SCAN+rVV10) used 12 vCPU-minutes.", "Of these, the runs added for the analysis of the Fermi level (methods run: r²SCAN+rVV10) used 14 vCPU-minutes.", "A calculation may also rest on runs that weren't added for it."]}}